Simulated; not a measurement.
{"step": "SiHI2* → SiHI* + I*", "face": "Cu(111)", "about": "Part of a network of reactions for the thermal atomic layer deposition of Cu on itself. The slab was cut from the crystal at rev-vdW-DF2's lattice (a = 3.608 Å), and is 6.2 Å thick, with its lowest 50% of atoms held. In rev-vdW-DF2's tests of this slab with Cl, CO and an adatom, a finer k-mesh than the energies' moved an energy of adsorption by up to 0.02 eV (1.4%), a wider cell (where the site was the same) by 0.03 eV (2.2%), and more held layers by 0.04 eV (3.0%), where the percentages are of those energies' mean size.", "method": "Plane-wave PAW DFT in our DFT code. rev-vdW-DF2 made the structures and vibrations, from starts that learned potentials proposed, and r²SCAN+rVV10, optB88-vdW and RPBE are single points on those structures. optB88-vdW is close kin to rev-vdW-DF2, so their agreement shows little, and RPBE has no dispersion, so it binds large fragments too weakly. A star marks what is adsorbed. Each fragment is alone in its cell on a clean face, where a film that grows is crowded and rough. Energies are electronic, with no zero-point energy unless they say so. The slab is Cu64, with its lowest 32 atoms held, in a cell of 0.90 nm² by 22.5 Å, with a dipole correction. Its k-mesh is 2×2 shifted for structures and 4×4 shifted for energies, which are extrapolated from a Gaussian smearing of 0.2 eV. Each energy had a search for lower electronic states. rev-vdW-DF2's also tested for a magnet, and the other methods have spin only where it found one. Wavenumbers are with the slab held still, so by the reduced mass the stretch of a bond to one of its atoms is too low, by up to about half where that atom is much the lighter. Reactants and products are each at their lowest found, and apart, from runs that aren't among those timed here. Atoms count as bonded within 1.22 times the sum of their covalent radii plus 0.1 Å, and hollows of different stacking aren't told apart.", "search": "The learned potential PET-MAD began 18 scans and 40 guesses with the bonds half made, and refined the lowest. DFT tried 1 of the lowest paths, and a lower one may exist. Moves between sites and conformers are taken to be faster than the step. One calculator jumped between all these structures, which is the likely cause of any warning on its trajectory's energy.", "known_errors": ["Against 15 barriers of small molecules on Ru, Rh, Ir and NiAl, derived from measurements (three are those of functionals that match molecular beams, one of them RPBE), the mean absolute error was 0.41 eV (46% of the mean size) in rev-vdW-DF2, 0.50 (55%) in r²SCAN+rVV10, 0.35 (39%) in optB88-vdW and 0.16 (18%) in RPBE. On average rev-vdW-DF2 put the 7 from the gas 0.56 eV (77%) too low, the 5 splittings on the surface 0.29 eV (31%) too low and the 3 recombinations 0.28 eV (22%) too high. In rev-vdW-DF2, 29 differences between them of over 0.2 eV (0.87 on average) were 58% off, and 86% had the right sign. So rev-vdW-DF2 missed our pass mark (0.2 eV and 25%, with differences under 50% off and 85% right in sign). RPBE met it. Trends between faces are barely tested. No measured case had a halogen, a precursor or a large ligand, or was on Mo or a silicide.", "A random 162 steps were searched again on PET-MAD alone, about three times as hard and from another seed. In rev-vdW-DF2 its top was over 0.1 eV lower (about 14% of a typical barrier) in 24, and that much higher in 11. Only 10 of the lower ones were converged saddles that lead to the products, and those were at most 0.5 eV lower.", "As a test of the program alone, VASP made r²SCAN+rVV10 single points on the same structures for 1099 steps of smaller fragments without spin. Its barriers differed from our DFT code's by a mean 0.004 eV (0.6% of their mean size), and by at most 0.03."], "outcome": "On the lowest proposed path DFT found no saddle, and its start relaxed straight to the products. The top is no stationary point: DFT relaxed it with its reacting coordinates held where PET-MAD's path was highest, and with springs on any other bond within the adsorbate that was about to part.", "rates": {"about": "By transition-state theory, at kT/h over the highest in free energy of the top and the two sides, with no tunnelling, diffusion or count of equivalent paths. Where two fragments meet, a constant is per site, and is to be multiplied by both coverages. The adsorbate's atoms vibrate harmonically on a rigid slab, with imaginary modes and those under 50 cm⁻¹ raised to that, which understates the entropy of what is loosely bound.", "°C": [200, 300, 400]}, "in_rev-vdW-DF2": {"apart": {"I*": "I to 3 Cu", "SiHI*": "Si to 3 Cu; I to 1 Cu"}, "along_the_path": {"top": {"eV_against_the_top_on_the_structures_mesh": 0.0, "parting_I1–Si2_Å": 3.08, "bonded": "I to 3 Cu (×2); Si to 3 Cu; H to 1 Cu"}, "after": {"eV_against_the_top_on_the_structures_mesh": -0.05, "parting_I1–Si2_Å": 3.65, "bonded": "I to 3 Cu (×2); Si to 3 Cu; H to 1 Cu"}}, "at_the_top": {"bonds_to_the_slab_Å": {"I1–Cu(s)": [2.64, 2.78, 2.96], "Si2–Cu(s)": [2.34, 2.5, 2.71], "H3–Cu(s)": [1.75], "I4–Cu(s)": [2.72, 2.76, 2.8]}, "own_bonds_Å": {"I1–Si2": 3.08, "Si2–H3": 1.61, "Si2–I4": 3.0}, "bader_charge_e": -0.34, "bader_charges_e": {"I1": -0.27, "Si2": 0.73, "H3": -0.54, "I4": -0.26}, "work_function_eV": {"clean": 5.02, "with_it": 4.77}, "d_band_centre_of_the_bonded_atoms_when_clean_eV": -2.44, "largest_move_of_a_slab_atom_Å": 0.11, "wavenumbers_cm-1": "20 30 31 56 67 99 113 153 226 594 850 1521", "structure_Å": "I1 0.00 0.00 2.36; Si2 2.07 2.25 1.99; H3 0.86 3.30 1.79; I4 3.68 4.76 2.35; Cu(s) 1.10 -1.06 0.04; Cu(s) -0.22 1.18 0.00; Cu(s) -1.49 -1.04 0.02; Cu(s) 2.41 1.13 -0.03; Cu(s) 1.00 3.40 0.04; Cu(s) 3.63 3.31 0.04; Cu(s) 2.33 5.59 0.04; Cu(s) 4.92 5.56 0.02"}}, "notes": ["SiHI2* has no energy, as it relaxed to SiHI* + I*."], "run_times": ["a search for a fragment's poses with the learned potential PET-MAD (68 atoms): 662 s on 16 vCPUs (Intel Xeon).", "a search for a step's saddles with the learned potential PET-MAD (68 atoms): 749 s on 16 vCPUs (Intel Xeon).", "rev-vdW-DF2 search for a saddle and its ends in our DFT code, with the learned potential PET-MAD choosing the steps (68 atoms): 230 s on 16 vCPUs (AMD EPYC).", "rev-vdW-DF2 relaxation of a slab in our DFT code (64 atoms): 33 s on 16 vCPUs (AMD EPYC).", "rev-vdW-DF2 single point on a slab in our DFT code, with a search for lower electronic states, 3 runs (64 to 68 atoms): 61 to 461 s each on 16 vCPUs (AMD EPYC, Intel Xeon).", "r²SCAN+rVV10 single point on a slab in our DFT code, with a search for lower electronic states, 2 runs (64 to 68 atoms): 156 to 249 s each on 16 vCPUs (AMD EPYC).", "optB88-vdW single point on a slab in our DFT code, with a search for lower electronic states, 2 runs (64 to 68 atoms): 51 to 99 s each on 16 vCPUs (AMD EPYC, Intel Xeon).", "RPBE single point on a slab in our DFT code, with a search for lower electronic states, 2 runs (64 to 68 atoms): 41 to 42 s each on 16 vCPUs (AMD EPYC).", "rev-vdW-DF2 force constants of an adsorbate by finite differences in our DFT code (68 atoms): 257 s on 16 vCPUs (AMD EPYC)."]}